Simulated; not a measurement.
{"property": "migration barrier of a dopant or an impurity", "host": "SrTiO3", "host_structure": "tetragonal", "guest": "P", "defect": "interstitial P", "charge": 5, "unpaired_electrons": 0, "choice_of_charge": "A rough first look in r²SCAN tried the charges +5, +3, +1 and −1, and set aside +1, for which it had no lowest form that held its carriers. This one was taken as the lowest of the rest over part of the gap. It needn't be the stable one at a given Fermi level.", "definition": "The highest point of the lowest path that was found on which the guest can travel without end in at least one direction, counted from the defect's lowest form (a form is a relaxed local minimum), at a fixed charge and spin. As for diffusion in equilibrium, the path needn't pass through that form, though a guest that starts there has to get out of it first. The guest may take a host atom's site while that atom stays beside it (within 3.3 Å for the lowest form, unless the path has a lower one, and about 4.7 Å on the way, or 0.3 Å more in the larger cell). It leaves out the energy to form the defect, and any trapping at others.", "method": "Plane-wave PAW DFT in our DFT code, on the host's r²SCAN lattice, with the supercell fixed and all atoms free. Forms were relaxed from many starts and joined by climbing-image elastic bands, in r²SCAN at 420 eV, in 80 sites with one mean-value k-point. The search then went on from its low forms and hops in 270 sites with one mean-value k-point. In all it took 182 relaxations and 177 bands in r²SCAN. r²SCAN's barrier is from single points on the deciding structures, at 520 eV with 2×2×2 k-points. HSE06's adds to each of those the change from r²SCAN to HSE06 in the 80-site cell, where both relaxed the forms and the bands. HSE06 had no search of its own. The barrier has no spin polarisation. Single points at 420 eV, with the searches' k-points, then tested the lowest form and the highest saddle against r²SCAN's triplet and, if that lay under 2.5 eV above, against a start with opposite spins. Warnings about magnetism can come from those. A charged cell has a uniform background, and no correction, which would nearly cancel in a barrier. There is no zero-point, thermal, spin–orbit or added dispersion term.", "known_errors": "Against measured barriers of interstitials, r²SCAN missed 13 in covalent semiconductors, mostly silicon, by 0.11 eV on average (at worst 0.75 too low); 5 of H, Li and He in TiO₂, SnO₂ and In₂O₃ by 0.42 eV on average (at worst 1.15 too low); and 10 loosely measured ones, most in nitrides, by 0.43 eV on average (at worst 1.15 too low). HSE06 did about as well. None was of a halogen or in HfO₂, ZrO₂ or Al₂O₃, and a measured barrier can include trapping or be along a harder direction. The search can miss a lower form or path. A second one, with other random starts and twice the effort, moved 3 of 97 barriers by over 0.1 eV. VASP, on the same structures, came within 0.02 eV of 18 r²SCAN barriers of closed-shell defects in hosts with a gap, on average, and 0.11 at worst.", "migration_barrier_eV": {"r2SCAN": 2.43, "HSE06": 2.53}, "r2SCAN_barrier_is_for_travel": "in all three dimensions, to within about 0.05 eV", "directions": {"about": "These are r²SCAN's as relaxed, and those by extent count from form A. Directions and planes are in the conventional cell, and stand for their equivalents, which together may span more dimensions than one path does. All but the lowest had a lighter search, and so are upper bounds.", "r2SCAN_barriers_by_extent_of_travel_eV": {"along [0 0 1]": 2.42, "in all three dimensions": 2.44}}, "path": {"about": "Structures and energies here are r²SCAN's as relaxed, before the final single points, and energies count from form A. A letter stands for all of a form's copies by symmetry, and a hop may be taken either way. Up to five of the lowest forms are listed, with those on the path. Other atoms than those named may lie well off their sites.", "forms": {"A": {"r2SCAN_energy_eV": 0.0, "is": "P 1.0 Å from a site of O. Nearest to the guest are 4 O at 1.52 to 1.55 Å."}, "B": {"r2SCAN_energy_eV": 0.02, "is": "P between the sites. Nearest to the guest are 4 O at 1.52 to 1.55 Å."}, "C": {"r2SCAN_energy_eV": 0.02, "is": "P between the sites. Nearest to the guest are 4 O at 1.52 to 1.55 Å."}, "D": {"r2SCAN_energy_eV": 0.02, "is": "P between the sites. Nearest to the guest are 4 O at 1.52 to 1.55 Å."}, "E": {"r2SCAN_energy_eV": 0.02, "is": "P between the sites. Nearest to the guest are 4 O at 1.52 to 1.55 Å."}, "F": {"r2SCAN_energy_eV": 0.42, "is": "P between the sites. Nearest to the guest are 5 O at 1.54 to 1.68 Å."}, "G": {"r2SCAN_energy_eV": 0.45, "is": "P 0.9 Å from a site of O. Nearest to the guest are 5 O at 1.54 to 1.67 Å."}, "H": {"r2SCAN_energy_eV": 1.19, "is": "P between the sites. Nearest to the guest are 5 O at 1.60 to 1.69 Å."}, "I": {"r2SCAN_energy_eV": 1.26, "is": "P between the sites. Nearest to the guest are 5 O at 1.60 to 1.69 Å."}, "J": {"r2SCAN_energy_eV": 1.59, "is": "P between the sites. Nearest to the guest are 4 O at 1.55 Å."}}, "hops": [{"hop": 1, "between": ["H", "A"], "largest_moves": "O by 1.1 Å and P by 0.6 Å", "r2SCAN_energies_along_it_eV": [1.19, 1.37, 0.55, 0.07, 0.02]}, {"hop": 2, "between": ["C", "H"], "largest_moves": "O by 1.1 Å and P by 0.6 Å", "r2SCAN_energies_along_it_eV": [0.02, 0.09, 0.51, 1.37, 1.19]}, {"hop": 3, "between": ["F", "C"], "largest_moves": "O by 0.7 Å, P by 0.6 Å and O by 0.6 Å", "r2SCAN_energies_along_it_eV": [0.43, 0.64, 0.31, 0.06, 0.02]}, {"hop": 4, "between": ["F", "E"], "largest_moves": "O by 0.7 Å, P by 0.7 Å and O by 0.6 Å", "r2SCAN_energies_along_it_eV": [0.43, 0.65, 0.29, 0.07, 0.02]}, {"hop": 5, "between": ["I", "E"], "largest_moves": "O by 1.0 Å and P by 0.6 Å", "r2SCAN_energies_along_it_eV": [1.26, 1.43, 0.64, 0.12, 0.02]}, {"hop": 6, "between": ["I", "B"], "largest_moves": "O by 1.0 Å and P by 0.6 Å", "r2SCAN_energies_along_it_eV": [1.28, 1.45, 0.59, 0.1, 0.02]}, {"hop": 7, "between": ["B", "G"], "largest_moves": "P by 0.7 Å, O by 0.7 Å and O by 0.6 Å", "r2SCAN_energies_along_it_eV": [0.03, 0.19, 0.67, 0.48, 0.45]}, {"hop": 8, "between": ["J", "H"], "largest_moves": "O by 1.3 Å, O by 1.3 Å and P by 0.6 Å", "r2SCAN_energies_along_it_eV": [1.59, 1.62, 1.92, 2.42, 1.32, 1.19], "is_the_highest": true}, {"hop": 9, "between": ["J", "J"], "largest_moves": "O by 1.1 Å, O by 1.1 Å, O by 1.0 Å and O by 1.0 Å", "r2SCAN_energies_along_it_eV": [1.59, 1.64, 2.12, 1.75, 1.59]}], "a_sequence_of_hops_that_repeats": [1, 2, 3, 4, 5, 6, 7, 7, 6, 5, 4, 3, 2, 8, 9, 8, 1], "at_the_highest_saddle": "Nearest to the guest are 4 O at 1.55 to 1.61 Å.", "in_HSE06": "Its value is from another path than this one, which comes close in r²SCAN."}, "r2SCAN_as_relaxed_by_sites_in_the_supercell_eV": {"80": 2.33, "270": 2.42, "80, for the larger cell's form and saddle": 2.31}, "structures": {"about": "The cells are the host's r²SCAN ones. The atoms are those within 4.5 Å of the guest, in Å from it, as r²SCAN relaxed them. The saddle needn't lie beside the lowest form.", "space_group": "I4/mcm (140)", "conventional_cell_ang": [[5.518, 0.0, 0.0], [0.0, 5.518, 0.0], [0.0, 0.0, 7.827]], "supercell_ang": [[-16.554, 0.0, 0.0], [0.0, 16.554, 0.0], [8.277, -8.277, -11.741]], "lowest_form": ["P 0.00 0.00 0.00", "O 1.46 -0.42 0.02", "O -0.72 -1.09 -0.78", "O -0.20 1.36 -0.68", "O -0.92 0.14 1.24", "Ti -2.31 0.45 -0.52", "Sr 1.23 0.47 2.37", "Ti 1.00 -2.61 -0.24", "Sr 1.13 0.40 -2.60", "O 0.82 -2.34 1.65", "O 2.56 2.00 -0.28", "O -2.30 0.55 -2.28", "O 1.22 -2.31 -2.18", "Ti 1.13 3.23 -0.20", "Sr -1.81 -2.46 1.78", "O 0.90 2.98 1.67", "O -3.46 -0.80 -0.08", "O -3.01 1.97 0.04", "Ti 3.84 0.51 -0.20", "O -0.27 -3.87 -0.37", "Sr -1.90 -2.52 -2.36", "O -0.37 -0.94 3.81", "O 1.07 3.23 -2.24", "Sr -1.73 3.23 1.83", "O 3.70 0.43 1.72", "O -0.46 -0.96 -4.01", "O -0.44 1.78 3.76", "O 3.61 0.31 -2.19", "Ti -1.79 0.37 3.87", "Sr -1.78 3.19 -2.26", "O 2.52 -3.54 -0.14", "O -0.56 4.31 -0.27", "O -0.47 1.78 -4.06"], "highest_saddle": ["P 0.00 0.00 0.00", "O -0.86 -1.05 -0.75", "O -1.00 1.24 -0.13", "O 1.23 0.98 -0.29", "O 1.05 -1.10 0.52", "O -1.79 -0.31 1.59", "Sr 0.42 -0.04 2.67", "Sr 0.46 -0.05 -2.66", "Ti -2.71 -0.06 -0.11", "Ti 0.35 2.91 -0.09", "Ti 0.33 -2.94 -0.12", "Ti 3.15 -0.03 -0.06", "O 0.36 2.54 1.91", "O -2.75 0.09 -2.02", "O 0.61 -2.78 -1.97", "O 0.36 2.83 -2.00", "O 2.92 -0.22 -1.95", "O 0.10 -2.90 2.00", "O 3.01 0.12 1.95", "O -3.76 -1.51 0.07", "O -3.84 1.29 0.25", "Sr -2.39 2.72 1.95", "O -1.14 -4.00 -0.18", "O -1.02 4.08 0.02", "Sr -2.47 -2.83 1.96", "Sr -2.43 2.75 -2.11", "O -1.12 -1.45 -3.88", "O -1.08 1.35 -3.93", "Sr -2.49 -2.81 -2.12", "O 1.81 3.95 0.05", "O -1.10 1.35 4.00", "O 1.71 -4.07 0.11", "O -1.05 -1.42 4.10", "O 4.26 1.38 -0.14"]}, "warnings_in_any_run_including_those_set_aside": {"cutoff_below_recommended": "The cutoff of 420 eV is below the recommended 500 eV.", "lost_moment": "An atom or the cell lost its initial magnetic moment.", "neb_end_point": "The first end point is at least 0.388 eV higher than another geometry on the same side of the energy maximum, so the barrier from this end point is underestimated.", "barrier_in_doubt": "The path is highest at an end point, so it has no barrier, to the accuracy of force_tolerance.", "neb_electronic_states": "The barrier may be based on energies from two different electronic states.", "changed_orbitals": "An atom's p, d or f electrons moved to other orbitals or atoms between two SCF runs."}, "run_times": ["a first look at one charge, with several r²SCAN relaxations side by side, in our DFT code (81 atoms): 462 s on 16 vCPUs (AMD EPYC).", "a stretch of the search, which is many r²SCAN relaxations and elastic bands, in our DFT code, 9 runs (81 to 271 atoms): 413 to 7,337 s each on 16 vCPUs (AMD EPYC).", "r²SCAN single point, in our DFT code, 2 runs (81 atoms): 21 to 22 s each on 16 vCPUs (AMD EPYC).", "r²SCAN single point, at the higher cutoff and on the finer mesh, in our DFT code, 5 runs (271 atoms): 346 to 430 s each on 16 vCPUs (AMD EPYC).", "relaxations in r²SCAN and then in HSE06, in our DFT code, 2 runs (81 atoms): 78 to 114 s each on 16 vCPUs (AMD EPYC).", "elastic bands in r²SCAN and then in HSE06, with their ends' relaxations, in our DFT code, 3 runs (81 atoms): 362 to 460 s each on 16 vCPUs (AMD EPYC, Intel Xeon).", "HSE06 single point, in our DFT code (81 atoms): 60 s on 16 vCPUs (AMD EPYC).", "r²SCAN single points that test a closed shell against spin-polarised states, in our DFT code, 3 runs (81 to 271 atoms): 32 to 554 s each on 16 vCPUs (AMD EPYC)."]}